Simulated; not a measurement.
{"subject": "A step of wet etching: the Hf–O bond of Hf(OH)₃–OHf(OH)₃, attacked in water by H₃O⁺ (hydrolysis), with no further water molecules", "context": "The cluster is a free molecule that stands for one site of HfO₂, with no lattice to hold it. A metal starts with at most four neighbours here, fewer than it has in many solids, and so may react far more easily than its film. Its levels include its uptake of water, which is taken to be fast, so they aren't like for like with a nonmetal's. It can take up only the case's own few waters, which it shares with any second metal, so it may still have too few. The etchant is met in acid baths. Clusters and etchants are crossed systematically, so this needn't be a workable etch, and one step's rate isn't a film's etch rate.", "cluster_smiles": "[OH][Hf]([OH])([OH])[O:2][Hf:1]([OH])([OH])[OH]", "etchant_smiles": "[OH3+:3]", "numbered_atoms": "1 is the centre, 2 leaves it, and 3 or an atom like it attacks. Protons on N, O, S and halogens are free to move, so the names are of the starting forms.", "total_charge": 1, "method": {"search": "A learned potential (OrbMol-v2), with a correction for the solvent that we fitted to DFT, searched at random for the complexes, intermediates and saddles, with protons passing directly or by way of the other molecules. It kept only paths on which the named etchant breaks the named bond, though a water may bind the centre too, and which leave the cluster's other bonds whole. So an attack by another of the molecules, on another bond or on a capping group may be faster. It also left out structures with a further bridge to a metal, which can be much lower. Most of that search ran on a quicker network that we taught to copy the potential, which then refined the lowest. A second search tried more of the waters on each metal, and other ways of sharing them and their protons, at the minima and saddles of the likelier paths, and a third did so again at those that then seemed to decide the barrier. DFT converged those that seemed clearly lower, and ωB97M-V chose among them. B3LYP-D4 binds each of a metal's ligands about 10 kJ/mol more weakly than ωB97M-V. That, and its liking for H₃O⁺, were then allowed for in choosing those forms, the paths and the side wells. All structures are closed shells, so no path by way of radicals, or of the solid's own electrons and holes, was searched.", "structures_and_vibrations": "B3LYP-D4 in PySCF, in a C-PCM continuum of water with SMD's radii (but at least 2 Å for metals), then converged the lowest candidates, followed each saddle downhill to both its ends by relaxations in short steps, and gave the vibrations, by differences of its forces. Its basis is def2-SVP on H to F, and def2-TZVP on heavier atoms without the main groups' f functions, with diffuse functions on N, chalcogens and halogens. Every structure, vibration and energy here is from DFT or beyond. ", "energies": "Final energies are single points by PySCF, in the def2-TZVPD basis with density fitting, in SMD's continuum of water at 25 °C, with SMD18's radii for Br and I and at least 2 Å for each metal. Elements past Kr have def2's scalar-relativistic core potentials, and there is no other relativity, no spin–orbit coupling and no counterpoise correction. The second continuum is C-PCM, with 1.2 times the van der Waals radii (1.32 Å for H, and at least 2.4 Å for metals) and no surface tensions. The values in a vacuum are on the same structures. There most ions with two or more negative charges don't bind their last electrons, which only the basis holds in. CCSD(T) is a composite estimate of its basis limit in a vacuum, with ωB97M-V's solvation energy added: Hartree–Fock in quadruple zeta, MP2's correlation extrapolated from triple and quadruple zeta (both by PySCF), and Psi4's DLPNO-CCSD(T) less its local MP2 in triple zeta, with its normal cut-offs, but for a tight one on pairs and looser ones on triples. The bases are jun-cc-pV(n+d)Z for H, B to F and Al to Cl, cc-pwCVnZ for the d block, and aug-cc-pwCVnZ less its highest diffuse shell for the heavier p block, with core potentials from Cu on. The d block's outer cores and the heavier p block's d shells are correlated, and other cores are frozen. On 14 small reactions of ours, the local approximation was 0.014 eV (0.6% of their mean size) from canonical CCSD(T) on average, and at most 0.04 eV (3%), and bound every complex a little too weakly.", "charges_and_bond_orders": "Charges, Wiberg's bond orders (both in intrinsic atomic orbitals) and frontier levels are ωB97M-V's in SMD. Atoms are numbered by their lines in that point's own structure, and angles are in degrees.", "free_energies": "A free energy adds to each method's energy the zero-point and thermal terms of a rigid rotor and harmonic oscillator, with Grimme's free-rotor entropy for soft modes, at 1 mol/L. Each state is the lowest arrangement that was found for it, with no symmetry number or entropy of conformers, so values are for one bond. Changes of conformer and of hydrogen bonds, the moves of protons away from an intermediate's centre or within the reactants' and products' complexes, and a metal's uptake of water are all taken to be fast.", "barriers_and_rates": "The barrier is the largest rise in free energy along the path, from the separate reactants, their complex, or any intermediate that is reached before that rise's top. B3LYP-D4, with estimated thermal terms, judges which minima off the path are so reached. But where such a minimum seemed deep enough to raise the barrier, and its way in lay within about 30 kJ/mol of that top, ωB97M-V at 25 °C settles it for all methods. Every method's barrier is along the path that is lowest by ωB97M-V, which needn't be its own lowest. Rates are Eyring's, with no tunnelling or recrossing. The continuum is that of pure water at 25 °C at every temperature, which is a rough stand-in for a hot or concentrated bath, and its own entropy is counted in the energy. Bringing molecules together costs a gas's entropy here, so a barrier from the separate reactants probably grows too fast with temperature, by roughly 15 kJ/mol in 100 K, and these rates give no reliable activation energy."}, "known_errors": "These calculations missed their check against measurements, in every method. On 31 measured rates of molecules in water, ωB97M-V's barriers are 13 kJ/mol (17%) off on average, which is over a hundredfold in rate. It orders 49 of 53 clearly different pairs of molecules' rates rightly, but its differences are about as far off as the measured ones are large. Against 19 etch rates of Si, Ge and their compounds, each taken as one site's barrier, it's 27 kJ/mol (30%) off, and orders only 16 of 21 clear pairs rightly, so it doesn't predict selectivities. Its 22 activation energies are 30 kJ/mol (51%) too low on average. No molecule tested an oxidation, fluoride's attack on Si, or any bond of Si or Ge but Si–O, and nothing tested HfO₂, ZrO₂, a low-k film or any III–V compound but AlN. For metals, ωB97M-V's barriers are 15 kJ/mol (29%) too low on average for eight exchanges on dissolved Al and Ga. Against nine etch rates of metals' oxides they are 44 (54%) too low, and order only 8 of 14 clear pairs rightly. The continuum alone hydrates a small ion too weakly, so with few waters the separate reactants lie too high, by tens of kJ/mol where there are none, and the levels above them are too low. The barrier can still be much higher, with so little water to carry a proton or hydrate the group that leaves. Water's own path also runs in such a bath, so a barrier above water's doesn't mean that this etchant slows the step. In our own tests, three new searches in place of the one, with an earlier and less thorough way of following them up, moved 102 barriers by 4 kJ/mol (6%) on average, 13 of them by over 10, and by at most 26. Converging and vibrating the structures again in a triple-zeta basis on every atom moved 21 smaller cases' barriers by 1.2 kJ/mol (1.4%) on average, and by at most 4. The forces leave out the grid's response. Adding it, on a finer grid, moved 34 structures' free energies by 0.3 kJ/mol on average (0.4% of a typical barrier), and by at most 3.", "separate_reactants": {"about": "The zero of every level is the cluster alone at 1 mol/L, and the etchant together with its waters at 1 mol/L, each in the continuum. Its metal has taken up no more water there, so the other levels include any that it then binds.", "cluster": {"centre": "Hf6", "centre's_charge": 1.86, "centre's_neighbours": [{"atoms": "Hf6–O5", "group": "O(Hf), which leaves", "length_ang": 1.968, "bond_order": 0.92, "charge": -0.86, "hydrogen_bonds_accepted": 0}, {"atoms": "Hf6–O7", "group": "OH", "length_ang": 1.984, "bond_order": 0.88, "charge": -0.87, "hydrogen_bonds_accepted": 0, "angle_from_the_leaving_atom": 113}, {"atoms": "Hf6–O8", "group": "OH", "length_ang": 2.009, "bond_order": 0.8, "charge": -0.87, "hydrogen_bonds_accepted": 1, "angle_from_the_leaving_atom": 103}, {"atoms": "Hf6–O9", "group": "OH", "length_ang": 1.998, "bond_order": 0.85, "charge": -0.88, "hydrogen_bonds_accepted": 0, "angle_from_the_leaving_atom": 109}], "highest_filled_eV": -10.87, "lowest_empty_eV": 0.514}, "etchant_with_its_waters": {"molecules": "H₃O⁺", "highest_filled_eV": -15.674}}, "mechanism": "hydrolysis, in which the metal's uptake of water isn't counted as a step of its own", "lowest_path_found": [{"point": "the reactants' complex", "molecules": "Hf₂H₉O₈⁺", "free_energy_at_25_C_kJ_per_mol": {"ωB97M-V": -92.6, "PBE0-D3(BJ)": -91.7, "r²SCAN-D4": -91.9, "LC-ωPBE-D3(BJ)": -94.0, "ωB97M-V in C-PCM": -114.3}, "energy_without_thermal_terms_by_ωB97M-V_kJ_per_mol": -137.8, "centre": "Hf6", "centre's_charge": 1.85, "centre's_neighbours": [{"atoms": "Hf6–O5", "group": "O(Hf), which leaves", "length_ang": 1.98, "bond_order": 0.87, "charge": -0.85, "hydrogen_bonds_accepted": 0}, {"atoms": "Hf6–O7", "group": "OH", "length_ang": 1.986, "bond_order": 0.89, "charge": -0.85, "hydrogen_bonds_accepted": 0, "angle_from_the_leaving_atom": 127}, {"atoms": "Hf6–O8", "group": "OH₂", "length_ang": 2.201, "bond_order": 0.43, "charge": -0.69, "hydrogen_bonds_accepted": 0, "angle_from_the_leaving_atom": 87}, {"atoms": "Hf6–O9", "group": "OH", "length_ang": 1.982, "bond_order": 0.9, "charge": -0.86, "hydrogen_bonds_accepted": 0, "angle_from_the_leaving_atom": 123}, {"atoms": "Hf6–O10", "group": "OH₂", "length_ang": 2.256, "bond_order": 0.37, "charge": -0.68, "hydrogen_bonds_accepted": 0, "angle_from_the_leaving_atom": 85}]}, {"point": "saddle 1", "what": "Between the two ends of its descents, Hf6–O5 breaks.", "unstable_mode_per_cm": "38i", "that_mode_mostly_changes": ["O5–Hf6"], "free_energy_at_25_C_kJ_per_mol": {"ωB97M-V": -25.6, "PBE0-D3(BJ)": -32.0, "r²SCAN-D4": -29.0, "LC-ωPBE-D3(BJ)": -30.8, "ωB97M-V in C-PCM": -6.5}, "energy_without_thermal_terms_by_ωB97M-V_kJ_per_mol": -67.5, "centre": "Hf6", "centre's_charge": 1.93, "centre's_neighbours": [{"atoms": "Hf6–O5", "group": "OH(Hf), which leaves", "length_ang": 3.424, "bond_order": 0.04, "charge": -0.84, "hydrogen_bonds_accepted": 0}, {"atoms": "Hf6–O7", "group": "OH", "length_ang": 1.967, "bond_order": 0.92, "charge": -0.84, "hydrogen_bonds_accepted": 0, "angle_from_the_leaving_atom": 69}, {"atoms": "Hf6–O8", "group": "OH", "length_ang": 1.951, "bond_order": 0.97, "charge": -0.84, "hydrogen_bonds_accepted": 0, "angle_from_the_leaving_atom": 78}, {"atoms": "Hf6–O9", "group": "OH", "length_ang": 1.966, "bond_order": 0.97, "charge": -0.82, "hydrogen_bonds_accepted": 0, "angle_from_the_leaving_atom": 176}, {"atoms": "Hf6–O10", "group": "OH₂", "length_ang": 2.14, "bond_order": 0.49, "charge": -0.71, "hydrogen_bonds_accepted": 0, "angle_from_the_leaving_atom": 75}]}, {"point": "the products' complex", "molecules": "HfH₄O₄ + HfH₅O₄⁺", "free_energy_at_25_C_kJ_per_mol": {"ωB97M-V": -29.2, "PBE0-D3(BJ)": -39.7, "r²SCAN-D4": -34.2, "LC-ωPBE-D3(BJ)": -34.6, "ωB97M-V in C-PCM": -8.4}, "energy_without_thermal_terms_by_ωB97M-V_kJ_per_mol": -71.9, "centre": "Hf6", "centre's_charge": 1.95, "centre's_neighbours": [{"atoms": "Hf6–O5", "group": "OH(Hf), which leaves", "length_ang": 3.992, "bond_order": 0, "charge": -0.83, "hydrogen_bonds_accepted": 1}, {"atoms": "Hf6–O7", "group": "OH", "length_ang": 1.96, "bond_order": 0.95, "charge": -0.86, "hydrogen_bonds_accepted": 0}, {"atoms": "Hf6–O8", "group": "OH₂", "length_ang": 2.136, "bond_order": 0.49, "charge": -0.71, "hydrogen_bonds_accepted": 0}, {"atoms": "Hf6–O9", "group": "OH", "length_ang": 1.976, "bond_order": 0.95, "charge": -0.83, "hydrogen_bonds_accepted": 0}, {"atoms": "Hf6–O10", "group": "OH", "length_ang": 1.952, "bond_order": 0.97, "charge": -0.85, "hydrogen_bonds_accepted": 0}]}], "barrier": {"at_25_C_kJ_per_mol": {"ωB97M-V": 67.0, "PBE0-D3(BJ)": 59.7, "r²SCAN-D4": 62.9, "LC-ωPBE-D3(BJ)": 63.3, "ωB97M-V in C-PCM": 107.8}, "range_over_the_methods_kJ_per_mol": 48.1, "that_range_as_percent_of_ωB97M-V's_barrier": 72, "by_ωB97M-V_it_runs": "from the reactants' complex to saddle 1", "its_parts_by_ωB97M-V_kJ_per_mol": {"energy_in_a_vacuum": 106.3, "the_continuum": -36.0, "zero_point_energy": -7.2, "thermal_enthalpy": -2.9, "minus_T_times_entropy": 6.8}, "the_same_rise_by_the_structures'_B3LYP-D4_kJ_per_mol": 59.5}, "rates": [{"celsius": 25, "barrier_by_ωB97M-V_kJ_per_mol": 67.0, "log10_of_the_rate_per_second_with_1_mol_per_L_of_etchant": {"ωB97M-V": 1.1, "PBE0-D3(BJ)": 2.3, "r²SCAN-D4": 1.8, "LC-ωPBE-D3(BJ)": 1.7, "ωB97M-V in C-PCM": -6.1}}, {"celsius": 80, "barrier_by_ωB97M-V_kJ_per_mol": 68.1, "log10_of_the_rate_per_second_with_1_mol_per_L_of_etchant": {"ωB97M-V": 2.8, "PBE0-D3(BJ)": 3.9, "r²SCAN-D4": 3.4, "LC-ωPBE-D3(BJ)": 3.4, "ωB97M-V in C-PCM": -3.2}}, {"celsius": 160, "barrier_by_ωB97M-V_kJ_per_mol": 69.7, "log10_of_the_rate_per_second_with_1_mol_per_L_of_etchant": {"ωB97M-V": 4.5, "PBE0-D3(BJ)": 5.4, "r²SCAN-D4": 5.1, "LC-ωPBE-D3(BJ)": 5.0, "ωB97M-V in C-PCM": -0.4}}], "net_reaction": {"about": "That bond's reaction with the neutral reagent, between separate molecules in the continuum with no explicit water, each at 1 mol/L but for water, which is pure. Against eight measured equilibria, ωB97M-V's net reactions are 28 kJ/mol (109%) too favourable for the four in which HF replaces a borate's OH, and 6 (47%) off on average for the rest.", "smiles": "O + [OH][Hf]([OH])([OH])[O][Hf]([OH])([OH])[OH] >> [OH][Hf]([OH])([OH])[OH] + [OH][Hf]([OH])([OH])[OH]", "free_energy_at_25_C_kJ_per_mol": {"ωB97M-V": 4.7, "PBE0-D3(BJ)": 6.4, "r²SCAN-D4": 6.4, "LC-ωPBE-D3(BJ)": 4.1, "CCSD(T)": 12.6, "ωB97M-V in C-PCM": 1.8}, "energy_without_thermal_terms_by_ωB97M-V_kJ_per_mol": 36.6}, "starts_in_the_search": 9603, "series": ["M(OH)₃–OM(OH)₃, in which what changes is the element M", "Hf(OH)₃ bound to a metal through O, in which what changes is the group that leaves", "Hf(OH)₃–OHf(OH)₃ with each etchant"], "structures_ang": {"the separate cluster": ["O -1.800 1.002 2.934", "Hf -0.548 -0.175 1.911", "O -1.511 -1.560 0.855", "O 0.728 -0.978 3.224", "O 0.408 0.819 0.498", "Hf 0.603 0.547 -1.441", "O 2.437 0.015 -1.981", "O -0.698 -0.933 -1.832", "O 0.066 2.229 -2.377", "H -2.575 1.449 2.565", "H -1.360 -1.530 -0.115", "H 1.362 -1.684 3.034", "H 3.184 -0.222 -1.414", "H -0.691 -1.492 -2.621", "H 0.396 2.512 -3.241"], "the reactants' complex": ["O 2.477 -0.965 -0.308", "Hf 1.462 0.106 -1.696", "O 2.438 1.731 -2.288", "O 1.082 -0.983 -3.322", "O -0.165 0.479 -0.665", "Hf -1.062 0.070 1.053", "O -1.195 1.266 2.632", "O 0.844 -0.812 1.710", "O -2.108 -1.588 1.348", "O -2.817 1.179 0.170", "H 3.436 -0.937 -0.175", "H 2.370 2.621 -1.914", "H 0.507 -1.761 -3.354", "H -0.808 2.147 2.744", "H 1.569 -0.958 1.016", "H -2.215 -2.328 0.734", "H -3.642 1.249 0.681", "H -3.073 0.991 -0.749", "H 0.899 -1.507 2.384"], "saddle 1": ["O 1.059 0.396 -3.855", "Hf 0.740 0.092 -1.934", "O -0.125 -1.700 -1.536", "O 2.402 0.187 -0.840", "O -0.540 1.385 -1.178", "Hf -0.607 0.015 1.959", "O -1.663 1.673 1.878", "O 1.304 0.315 1.702", "O -0.738 -0.677 3.794", "O -1.357 -1.507 0.655", "H 0.693 1.058 -4.458", "H -0.473 -2.302 -2.211", "H 3.255 0.565 -1.096", "H -1.392 2.557 1.594", "H 1.801 0.339 0.851", "H -1.421 -0.445 4.441", "H -0.895 -1.664 -0.266", "H -1.649 -2.361 1.014", "H -0.395 2.076 -0.516"], "the products' complex": ["O 0.145 1.956 0.346", "Hf -1.279 0.815 1.240", "O -0.355 -0.667 2.206", "O -2.328 1.909 2.482", "O -2.304 -0.073 -0.218", "Hf 1.344 -1.247 -1.337", "O -0.529 -1.408 -1.892", "O 1.734 0.852 -1.264", "O 2.437 -2.327 -2.578", "O 1.500 -1.801 0.528", "H 0.441 2.802 0.715", "H -0.265 -0.745 3.167", "H -3.228 2.261 2.435", "H -1.234 -0.988 -1.343", "H 1.872 1.372 -2.073", "H 3.159 -2.930 -2.347", "H -3.076 0.310 -0.661", "H 0.861 -1.475 1.210", "H 1.105 1.382 -0.618"]}, "run_times": ["search by a learned potential (OrbMol-v2) plus a model of solvation, 4 runs (15 to 19 atoms): 150 to 1,037 s each on 16 vCPUs (AMD EPYC, Intel Xeon).", "convergence of saddles, with the descents to their ends, by B3LYP-D4 in C-PCM water, in PySCF (19 atoms): 661 s on 8 vCPUs (Intel Xeon).", "relaxation of the lowest candidates by B3LYP-D4 in C-PCM water, in PySCF, 3 runs (15 to 19 atoms): 397 to 479 s each on 8 vCPUs (AMD EPYC).", "vibrations by B3LYP-D4 in C-PCM water, in PySCF, 4 runs (15 to 19 atoms): 311 to 531 s each on 16 vCPUs (AMD EPYC).", "def2-TZVPD single points in PySCF, in four functionals in SMD water, and in ωB97M-V also in C-PCM and a vacuum, 7 runs (3 to 19 atoms): 18 to 752 s each on 4 vCPUs (AMD EPYC).", "search by a learned potential (OrbMol-v2) plus a model of solvation, 3 runs (3 to 9 atoms): 10 to 290 s each on 4 vCPUs (AMD EPYC).", "relaxation of the lowest candidates by B3LYP-D4 in C-PCM water, in PySCF, 3 runs (3 to 9 atoms): 15 to 189 s each on 4 vCPUs (AMD EPYC).", "vibrations by B3LYP-D4 in C-PCM water, in PySCF, 3 runs (3 to 9 atoms): 7 to 174 s each on 4 vCPUs (AMD EPYC, Intel Xeon)."]}